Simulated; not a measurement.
{"formula": "C38H36", "space_group": "P-1", "property": "spin–orbit splittings at the band edges", "method": {"name": "r²SCAN with spin–orbit coupling", "program": "dft", "known_error": "In our tests on 11 semiconductors with no atom heavier than tellurium, r²SCAN's split-off energies were typically 5% under the measured ones (in Carrier and Wei, arXiv:cond-mat/0403409), while its gaps are usually too narrow, and its spin splittings have had only one test against measurement (Sakano et al., arXiv:1205.3005)."}, "notes": ["The bands, and so the gap, were made self-consistent with spin–orbit coupling, with no atom moved.", "The crystal has an inversion, which with time reversal keeps every level twofold, so no band's spins are split.", "Coordinates of k are in the reciprocal axes of the conventional cell."], "caution": "The crystal's structure or ground state is in some doubt; see the notes after the results.", "values": {"r²SCAN_gap_without_the_coupling_eV": 1.3, "r²SCAN_gap_with_the_coupling_eV": 1.3, "valence_top_at": "near k = (0, 0.5, −0.42)", "conduction_bottom_at": "near k = (0.5, 0, −0.08)", "valence_spin_splitting_meV": 0, "valence_spin_splitting_coefficient_α_eV_Å": 0, "conduction_spin_splitting_meV": 0, "conduction_spin_splitting_coefficient_α_eV_Å": 0}, "structure": {"cell": {"a": 6.138, "b": 7.636, "c": 15.049, "alpha": 93.8, "beta": 96.67, "gamma": 107.08}, "sites": [["C", "2i", 0.0016, 0.4523, 0.2549], ["C", "2i", 0.0158, 0.7904, 0.6159], ["C", "2i", 0.0832, 0.9361, 0.1501], ["C", "2i", 0.0903, 0.8318, 0.0721], ["C", "2i", 0.107, 0.1956, 0.3127], ["C", "2i", 0.1243, 0.5356, 0.6744], ["C", "2i", 0.1135, 0.3201, 0.2477], ["C", "2i", 0.1294, 0.6584, 0.6096], ["C", "2i", 0.2535, 0.3957, 0.6723], ["C", "2i", 0.2375, 0.0618, 0.31], ["C", "2i", 0.2517, 0.962, 0.2254], ["C", "2i", 0.2628, 0.7486, 0.0659], ["C", "2i", 0.2683, 0.6351, 0.9814], ["C", "2i", 0.3428, 0.0311, 0.3883], ["C", "2i", 0.398, 0.4014, 0.5966], ["C", "2i", 0.4282, 0.8812, 0.2186], ["C", "2i", 0.4325, 0.7765, 0.1404], ["C", "2i", 0.4405, 0.7404, 0.9235], ["C", "2i", 0.444, 0.0096, 0.4621], ["H", "2i", 0.0118, 0.5496, 0.2049], ["H", "2i", 0.0245, 0.8862, 0.5653], ["H", "2i", 0.042, 0.1871, 0.9853], ["H", "2i", 0.0566, 0.005, 0.8462], ["H", "2i", 0.1298, 0.2579, 0.6704], ["H", "2i", 0.0967, 0.5886, 0.942], ["H", "2i", 0.2119, 0.3152, 0.1926], ["H", "2i", 0.2249, 0.6533, 0.5538], ["H", "2i", 0.2912, 0.3666, 0.5309], ["H", "2i", 0.311, 0.511, 0.999], ["H", "2i", 0.3653, 0.4171, 0.737], ["H", "2i", 0.3965, 0.8609, 0.9019], ["H", "2i", 0.3859, 0.2108, 0.0391], ["H", "2i", 0.4421, 0.6535, 0.8631], ["H", "2i", 0.4295, 0.2849, 0.8634], ["H", "2i", 0.4379, 0.0975, 0.7245], ["H", "2i", 0.4961, 0.3037, 0.6035], ["H", "2i", 0.479, 0.4621, 0.4026]], "relaxed_in": "r²SCAN+rVV10", "starting_structure": "a measured one from the Crystallography Open Database"}, "ground_state": {"method": "r²SCAN+rVV10", "program": "dft", "energy_above_hull_meV_per_atom": 170, "magnetic_order": "none"}, "notes_on_the_results": {"notes": ["Without the coupling, neither edge is a threefold level that lies clear of the other bands, so no split-off energy is given.", "The remaining notes are on the crystal's structure and ground state.", "In our tests on crystals of molecules, so narrow a gap in r²SCAN+rVV10 was typically 25 to 40% narrower than HSE06's, which may itself be too narrow."]}, "run_times": {"this_property": ["r²SCAN single point, 2 runs (74 atoms): 4 s (18 k-points) and 12 s (60 k-points) on 16 vCPUs (AMD EPYC).", "r²SCAN single point with band energies, 2 runs (74 atoms, 18 k-points): 22 s (bands at 96 k-points) and 37 s (bands at 83 k-points) on 16 vCPUs.", "r²SCAN+SOC single point with band energies (74 atoms, 18 k-points, with a search for the band edges over many further k-points): 2.5 min on 16 vCPUs (Intel Xeon).", "Together these used 61 vCPU-minutes."]}}